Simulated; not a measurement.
{"formula": "Ca2LaRuO6", "space_group": "Pc", "property": "infrared spectrum", "method": {"name": "r²SCAN, from the harmonic vibrations at Γ and the Born charges, with those charges from Berry phases, and with the electronic permittivity in HSE06", "program": "dft", "known_error": "In our tests of r²SCAN on 200 measured infrared and Raman lines of 41 crystals, half of the frequencies were within 1.6% and nine in ten within 7%, soft ones worst, but no intensity was compared with a measurement; none of those tests was on a magnet."}, "notes": ["In our tests HSE06's electronic permittivity was 5% below the measured one in MnO, and 7 to 25% below PBEsol+U's in four oxides.", "By symmetry, the optical modes are 28A′ + 29A″, seen in both Raman and infrared spectra.", "Only a few kinds of bond are examined in naming a mode's motion, so it may also stretch others.", "The lines are at their harmonic, transverse frequencies. Stability away from Γ wasn't calculated. Intensities are areas, averaged over directions and for a mole of the formula as it's written. A relative one has the largest as 100. Brackets give the direction of the field that is absorbed. Only the main shares of the kinetic energy are given.", "The remaining notes are on the crystal's structure and ground state.", "r²SCAN can choose the wrong magnetic order, or give one to a crystal that really has none."], "caution": "The crystal's structure or ground state is in some doubt; see the notes after the results.", "values": {"infrared_active_lines": 57, "strongest_line_cm-1": 508, "its_intensity_km_per_mol": 1299, "total_intensity_km_per_mol": 10854, "highest_polar_longitudinal_frequency_cm-1": 710, "lines": [{"frequency_cm-1": 86, "symmetry": "A″ (∥ b)", "relative_intensity": 0, "raman_active": true, "kinetic_energy": "La 52%, Ru 20%, O 18%"}, {"frequency_cm-1": 95, "symmetry": "A′ (⊥ b)", "relative_intensity": 0, "raman_active": true, "kinetic_energy": "La 69%"}, {"frequency_cm-1": 99, "symmetry": "A″ (∥ b)", "relative_intensity": 0, "raman_active": true, "kinetic_energy": "La 82%"}, {"frequency_cm-1": 113, "symmetry": "A′ (⊥ b)", "relative_intensity": 19, "raman_active": true, "kinetic_energy": "O 38%, Ca 32%, La 19%"}, {"frequency_cm-1": 126, "symmetry": "A′ (⊥ b)", "relative_intensity": 6, "raman_active": true, "kinetic_energy": "La 42%, O 28%, Ru 16%", "motion": "stretches La–O"}, {"frequency_cm-1": 132, "symmetry": "A″ (∥ b)", "relative_intensity": 0, "raman_active": true, "kinetic_energy": "O 55%, Ca 30%, La 15%"}, {"frequency_cm-1": 134, "symmetry": "A′ (⊥ b)", "relative_intensity": 2, "raman_active": true, "kinetic_energy": "O 42%, La 34%, Ca 19%"}, {"frequency_cm-1": 141, "symmetry": "A″ (∥ b)", "relative_intensity": 2, "raman_active": true, "kinetic_energy": "Ru 31%, O 23%, Ca 23%"}, {"frequency_cm-1": 155, "symmetry": "A′ (⊥ b)", "relative_intensity": 16, "raman_active": true, "kinetic_energy": "Ru 35%, Ca 31%, O 19%"}, {"frequency_cm-1": 157, "symmetry": "A″ (∥ b)", "relative_intensity": 4, "raman_active": true, "kinetic_energy": "Ru 37%, Ca 24%, La 20%"}, {"frequency_cm-1": 163, "symmetry": "A′ (⊥ b)", "relative_intensity": 24, "raman_active": true, "kinetic_energy": "O 39%, La 28%, Ca 20%"}, {"frequency_cm-1": 163, "symmetry": "A″ (∥ b)", "relative_intensity": 11, "raman_active": true, "kinetic_energy": "La 39%, Ca 21%, O 21%"}, {"frequency_cm-1": 171, "symmetry": "A″ (∥ b)", "relative_intensity": 0, "raman_active": true, "kinetic_energy": "Ca 63%"}, {"frequency_cm-1": 173, "symmetry": "A′ (⊥ b)", "relative_intensity": 11, "raman_active": true, "kinetic_energy": "Ca 84%"}, {"frequency_cm-1": 193, "symmetry": "A″ (∥ b)", "relative_intensity": 0, "raman_active": true, "kinetic_energy": "O 58%, Ca 35%", "motion": "turns RuO₆ groups"}, {"frequency_cm-1": 207, "symmetry": "A″ (∥ b)", "relative_intensity": 15, "raman_active": true, "kinetic_energy": "Ca 50%, O 41%"}, {"frequency_cm-1": 228, "symmetry": "A′ (⊥ b)", "relative_intensity": 7, "raman_active": true, "kinetic_energy": "Ca 49%, O 43%"}, {"frequency_cm-1": 229, "symmetry": "A″ (∥ b)", "relative_intensity": 16, "raman_active": true, "kinetic_energy": "Ca 59%, O 33%"}, {"frequency_cm-1": 232, "symmetry": "A′ (⊥ b)", "relative_intensity": 2, "raman_active": true, "kinetic_energy": "O 73%, Ca 22%", "motion": "turns RuO₆ groups"}, {"frequency_cm-1": 241, "symmetry": "A″ (∥ b)", "relative_intensity": 0, "raman_active": true, "kinetic_energy": "O 60%, Ca 35%"}, {"frequency_cm-1": 245, "symmetry": "A″ (∥ b)", "relative_intensity": 5, "raman_active": true, "kinetic_energy": "O 76%, Ca 19%", "motion": "bends RuO₆ groups"}, {"frequency_cm-1": 257, "symmetry": "A′ (⊥ b)", "relative_intensity": 26, "raman_active": true, "kinetic_energy": "Ca 74%, O 20%"}, {"frequency_cm-1": 271, "symmetry": "A′ (⊥ b)", "relative_intensity": 32, "raman_active": true, "kinetic_energy": "Ca 64%, O 27%"}, {"frequency_cm-1": 274, "symmetry": "A″ (∥ b)", "relative_intensity": 0, "raman_active": true, "kinetic_energy": "O 76%, Ca 17%", "motion": "turns RuO₆ groups"}, {"frequency_cm-1": 279, "symmetry": "A′ (⊥ b)", "relative_intensity": 18, "raman_active": true, "kinetic_energy": "Ca 47%, O 46%"}, {"frequency_cm-1": 283, "symmetry": "A″ (∥ b)", "relative_intensity": 7, "raman_active": true, "kinetic_energy": "O 63%, Ca 31%", "motion": "bends RuO₆ groups"}, {"frequency_cm-1": 288, "symmetry": "A′ (⊥ b)", "relative_intensity": 2, "raman_active": true, "kinetic_energy": "O 86%", "motion": "turns RuO₆ groups"}, {"frequency_cm-1": 290, "symmetry": "A″ (∥ b)", "relative_intensity": 12, "raman_active": true, "kinetic_energy": "Ca 67%, O 28%"}, {"frequency_cm-1": 303, "symmetry": "A′ (⊥ b)", "relative_intensity": 3, "raman_active": true, "kinetic_energy": "O 66%, Ca 19%", "motion": "bends RuO₆ groups"}, {"frequency_cm-1": 307, "symmetry": "A″ (∥ b)", "relative_intensity": 7, "raman_active": true, "kinetic_energy": "O 55%, Ca 34%"}, {"frequency_cm-1": 316, "symmetry": "A′ (⊥ b)", "relative_intensity": 0, "raman_active": true, "kinetic_energy": "O 74%, Ru 17%", "motion": "bends RuO₆ groups"}, {"frequency_cm-1": 338, "symmetry": "A″ (∥ b)", "relative_intensity": 0, "raman_active": true, "kinetic_energy": "O 67%, Ca 19%", "motion": "bends RuO₆ groups"}, {"frequency_cm-1": 353, "symmetry": "A′ (⊥ b)", "relative_intensity": 15, "raman_active": true, "kinetic_energy": "O 88%", "motion": "bends RuO₆ groups"}, {"frequency_cm-1": 362, "symmetry": "A″ (∥ b)", "relative_intensity": 60, "raman_active": true, "kinetic_energy": "O 65%, Ru 29%", "motion": "bends RuO₆ groups"}, {"frequency_cm-1": 365, "symmetry": "A′ (⊥ b)", "relative_intensity": 13, "raman_active": true, "kinetic_energy": "O 47%, Ca 30%, Ru 21%", "motion": "bends RuO₆ groups"}, {"frequency_cm-1": 372, "symmetry": "A′ (⊥ b)", "relative_intensity": 55, "raman_active": true, "kinetic_energy": "O 71%, Ru 21%", "motion": "bends RuO₆ groups"}, {"frequency_cm-1": 376, "symmetry": "A″ (∥ b)", "relative_intensity": 0, "raman_active": true, "kinetic_energy": "O 92%", "motion": "bends RuO₆ groups"}, {"frequency_cm-1": 385, "symmetry": "A′ (⊥ b)", "relative_intensity": 70, "raman_active": true, "kinetic_energy": "O 72%, Ru 21%", "motion": "bends RuO₆ groups"}, {"frequency_cm-1": 403, "symmetry": "A′ (⊥ b)", "relative_intensity": 12, "raman_active": true, "kinetic_energy": "O 96%", "motion": "bends RuO₆ groups"}, {"frequency_cm-1": 408, "symmetry": "A″ (∥ b)", "relative_intensity": 11, "raman_active": true, "kinetic_energy": "O 77%", "motion": "bends RuO₆ groups"}, {"frequency_cm-1": 412, "symmetry": "A′ (⊥ b)", "relative_intensity": 0, "raman_active": true, "kinetic_energy": "O 98%", "motion": "bends RuO₆ groups"}, {"frequency_cm-1": 413, "symmetry": "A″ (∥ b)", "relative_intensity": 6, "raman_active": true, "kinetic_energy": "O 90%", "motion": "bends RuO₆ groups"}, {"frequency_cm-1": 433, "symmetry": "A″ (∥ b)", "relative_intensity": 1, "raman_active": true, "kinetic_energy": "O 87%", "motion": "bends RuO₆ groups"}, {"frequency_cm-1": 440, "symmetry": "A′ (⊥ b)", "relative_intensity": 1, "raman_active": true, "kinetic_energy": "O 91%", "motion": "bends RuO₆ groups"}, {"frequency_cm-1": 465, "symmetry": "A″ (∥ b)", "relative_intensity": 0, "raman_active": true, "kinetic_energy": "O 98%", "motion": "bends RuO₆ groups"}, {"frequency_cm-1": 503, "symmetry": "A′ (⊥ b)", "relative_intensity": 49, "raman_active": true, "kinetic_energy": "O 91%", "motion": "stretches Ru–O antisymmetrically"}, {"frequency_cm-1": 508, "symmetry": "A″ (∥ b)", "relative_intensity": 100, "raman_active": true, "kinetic_energy": "O 89%", "motion": "stretches Ru–O antisymmetrically"}, {"frequency_cm-1": 518, "symmetry": "A′ (⊥ b)", "relative_intensity": 73, "raman_active": true, "kinetic_energy": "O 93%", "motion": "stretches Ru–O antisymmetrically"}, {"frequency_cm-1": 529, "symmetry": "A′ (⊥ b)", "relative_intensity": 21, "raman_active": true, "kinetic_energy": "O 97%", "motion": "stretches Ru–O antisymmetrically"}, {"frequency_cm-1": 548, "symmetry": "A″ (∥ b)", "relative_intensity": 2, "raman_active": true, "kinetic_energy": "O 95%", "motion": "stretches Ru–O antisymmetrically"}, {"frequency_cm-1": 548, "symmetry": "A″ (∥ b)", "relative_intensity": 24, "raman_active": true, "kinetic_energy": "O 90%", "motion": "stretches Ru–O antisymmetrically"}, {"frequency_cm-1": 550, "symmetry": "A′ (⊥ b)", "relative_intensity": 21, "raman_active": true, "kinetic_energy": "O 94%", "motion": "stretches Ru–O antisymmetrically"}, {"frequency_cm-1": 557, "symmetry": "A′ (⊥ b)", "relative_intensity": 52, "raman_active": true, "kinetic_energy": "O 92%", "motion": "stretches Ru–O antisymmetrically"}, {"frequency_cm-1": 583, "symmetry": "A″ (∥ b)", "relative_intensity": 0, "raman_active": true, "kinetic_energy": "O 82%, Ru 17%", "motion": "stretches Ru–O antisymmetrically"}, {"frequency_cm-1": 618, "symmetry": "A″ (∥ b)", "relative_intensity": 0, "raman_active": true, "kinetic_energy": "O 98%", "motion": "stretches Ru–O antisymmetrically"}, {"frequency_cm-1": 695, "symmetry": "A″ (∥ b)", "relative_intensity": 0, "raman_active": true, "kinetic_energy": "O 100%", "motion": "stretches Ru–O symmetrically"}, {"frequency_cm-1": 700, "symmetry": "A′ (⊥ b)", "relative_intensity": 0, "raman_active": true, "kinetic_energy": "O 100%", "motion": "stretches Ru–O symmetrically"}]}, "structure": {"cell": {"a": 5.603, "b": 5.854, "c": 9.805, "beta": 124.66}, "sites": [["Ca", "2a", 0, 0.1905, 0], ["Ca", "2a", 0.2649, 0.2467, 0.7475], ["La", "2a", 0.5256, 0.305, 0.4938], ["Ru", "2a", 0.7631, 0.2497, 0.2453], ["O", "2a", 0.0978, 0.2018, 0.4751], ["O", "2a", 0.423, 0.2932, 0.0181], ["O", "2a", 0.5323, 0.0679, 0.2967], ["O", "2a", 0.6549, 0.4703, 0.8099], ["O", "2a", 0.8767, 0.0264, 0.6816], ["O", "2a", 0.9968, 0.4298, 0.1947]], "relaxed_in": "r²SCAN", "starting_structure": "a calculated one from the Materials Project"}, "ground_state": {"method": "r²SCAN", "program": "dft", "energy_above_hull_meV_per_atom": 0, "magnetic_order": "antiferromagnetic"}, "notes_on_the_results": {"notes": ["The Born charges, as means over directions and each element's atoms, are 2.74 for Ca, 4.23 for La, 5.66 for Ru and −2.56 for O. A line's dipole needn't follow from the mean Born charges, since their principal values run from 2.21 to 3.22 for Ca and from −4.48 to −1.46 for O.", "The remaining notes are on the crystal's structure and ground state.", "Without a U, the gap in r²SCAN of a compound with moments on an open d shell can be several times too narrow.", "The ground state leaves out spin–orbit coupling, which is strong on Ru, and can change or remove the moments, and with them the order and any gap."]}, "run_times": {"this_property": ["r²SCAN finite-difference Γ-point phonons with their ground state (40 atoms, 32 k-points, spin-polarised): 24 min on 16 vCPUs (AMD EPYC).", "r²SCAN single point with Berry-phase polarisation, 61 runs (40 atoms, 48 k-points, spin-polarised): 25 to 87 s each on 16 vCPUs, summing to 65 min.", "HSE06 single point (40 atoms, 12 k-points, spin-polarised): 71 s on 16 vCPUs (AMD EPYC).", "HSE06 DFPT permittivity and Born charges with their ground state (40 atoms, 12 k-points, further k-points of its own for the field's response, spin-polarised): 13 min on 32 vCPUs (AMD EPYC).", "Together these used 31 vCPU-hours."]}}